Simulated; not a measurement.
{"formula": "NaMgAs", "space_group": "P4/nmm", "property": "Seebeck coefficient against doping and temperature", "of": {"carriers": "electrons"}, "method": {"name": "Boltzmann equation at a constant relaxation time, on r²SCAN's bands with spin–orbit coupling", "program": "The DFT code and BoltzTraP2 26.3.1", "known_error": "In our only tests with gaps over 1 eV in r²SCAN, on three oxides and TiCoSb, whose gaps reach 2.2 eV, it fell short of all 14 measured coefficients, typically by a third."}, "notes": ["BoltzTraP2 interpolated the bands from 186 k-points that symmetry leaves distinct, and misses further points near the edges by about 1 meV.", "Each mass is that of one parabolic band with as many electrons and the same conductivity or Seebeck coefficient.", "The values without an axis are for grains of all orientations side by side.", "While one sign of carrier conducts, the coefficient depends on how the relaxation time changes with energy, and not on its length. The second set of values has scattering in proportion to the density of states, which in doped crystals missed measurements by more, nearly always falling short, and sometimes had the wrong sign.", "Doping only moves the Fermi level in the static crystal's bands, which is crude at 10²¹ per cm³. Phonon drag and polarons are left out, and whether the crystal can be so doped or so heated isn't calculated.", "The remaining notes are on the crystal's structure and ground state.", "The gap in r²SCAN is typically 20 to 30% too narrow, by our tests."], "caution": "Some of these results are doubtful; see the notes after them.", "structure": {"origin_choice": 2, "cell": {"a": 4.393, "c": 7.111}, "sites": [["Na", "2c", 0.25, 0.25, 0.3674], ["Mg", "2a", 0.75, 0.25, 0], ["As", "2c", 0.25, 0.25, 0.7843]], "relaxed_in": "r²SCAN", "starting_structure": "a measured one from the Crystallography Open Database"}, "values": {"net_doping_per_cm3": [1e+18, 1e+19, 1e+20, 1e+21], "seebeck_coefficient_microvolt_per_K": {"300 K": [-268, -104, -36, null], "600 K": [-362, -180, -89, null], "900 K": [-440, -254, -145, null]}, "seebeck_coefficient_with_scattering_by_density_of_states_microvolt_per_K": {"300 K": [-216, -65, 11, null], "600 K": [-302, -122, 6, null], "900 K": [-357, -168, -18, null]}, "seebeck_coefficient_by_axis_microvolt_per_K": {"a": {"300 K": [-269, -105, -37, null], "600 K": [-364, -181, -87, null], "900 K": [-440, -254, -142, null]}, "c": {"300 K": [-265, -100, -35, null], "600 K": [-356, -173, -99, null], "900 K": [-437, -252, -160, null]}}, "conductivity_over_relaxation_time_1e18_per_ohm_m_s": {"300 K": [0.16, 1.5, 11, null], "600 K": [0.15, 1.4, 10, null], "900 K": [0.13, 1.2, 9.2, null]}, "conductivity_over_relaxation_time_by_axis_1e18_per_ohm_m_s": {"a": {"300 K": [0.19, 1.8, 13, null], "600 K": [0.18, 1.7, 12, null], "900 K": [0.16, 1.5, 11, null]}, "c": {"300 K": [0.1, 0.94, 5.5, null], "600 K": [0.091, 0.85, 5.6, null], "900 K": [0.077, 0.73, 5.4, null]}}, "undoped_seebeck_coefficient_microvolt_per_K": {"900 K": -616}, "undoped_seebeck_coefficient_with_scattering_by_density_of_states_microvolt_per_K": {"900 K": -883}, "undoped_seebeck_coefficient_by_axis_microvolt_per_K": {"a": {"900 K": -569}, "c": {"900 K": -832}}, "undoped_conductivity_over_relaxation_time_1e18_per_ohm_m_s": {"900 K": 0.0003}, "undoped_conductivity_over_relaxation_time_by_axis_1e18_per_ohm_m_s": {"a": {"900 K": 0.00037}, "c": {"900 K": 0.00016}}, "undoped_carriers_of_each_sign_per_cm3": {"900 K": 1900000000000000.0}, "fermi_level_above_the_conduction_band_bottom_eV": {"300 K": [-0.01, 0.09, 0.35, null], "600 K": [-0.08, 0.06, 0.32, null], "900 K": [-0.19, 0.01, 0.27, null]}, "conductivity_mass_in_electron_masses": {"300 K": [0.17, 0.19, 0.26, null], "600 K": [0.19, 0.2, 0.28, null], "900 K": [0.22, 0.23, 0.31, null]}, "seebeck_mass_in_electron_masses": {"300 K": [0.17, 0.17, 0.26, null], "600 K": [0.18, 0.19, 0.34, null], "900 K": [0.22, 0.23, 0.42, null]}, "highest_power_factor_over_relaxation_time_1e10_W_per_m_K2_s": {"300 K": 7.1, "600 K": 24, "900 K": 47}, "doping_at_that_power_factor_per_cm3": {"300 K": 4e+20, "600 K": 4e+20, "900 K": 5e+20}, "seebeck_coefficient_at_that_power_factor_microvolt_per_K": {"300 K": -52, "600 K": -90, "900 K": -118}, "with_a_coefficient_of_at_least_100_microvolt_per_K": {"highest_power_factor_over_relaxation_time_1e10_W_per_m_K2_s": {"300 K": 1.7, "600 K": 5.3}, "doping_at_that_power_factor_per_cm3": {"300 K": 6e+18, "600 K": 4e+19}, "seebeck_coefficient_at_that_power_factor_microvolt_per_K": {"300 K": -131, "600 K": -100}}, "gap_of_these_bands_eV": 1.61}, "ground_state": {"method": "r²SCAN", "program": "dft", "energy_above_hull_meV_per_atom": 0, "magnetic_order": "none"}, "notes_on_the_results": {"notes": ["The bands have a gap of 1.61 eV, against a gap of 1.70 eV without spin–orbit coupling.", "Within 0.3 eV of their bottom, the conduction bands have minima at Γ (one valley).", "The undoped values hang on the gap, and the coefficient above all on the assumption that electrons and holes have the same relaxation time. At 900 K they hold only for a perfect crystal, since a real one's defects can outnumber so few carriers. At 900 K the coefficient can be tens of μV/K off, since the sums count no state over 18 kT from the Fermi level. At 300 and 600 K the gap is too wide for the sums to give them.", "A null Seebeck coefficient at one doping is where the Fermi level would lie over 0.5 eV beyond the gap, which wasn't calculated.", "The highest power factor is sought among the dopings of 10¹⁷ to 10²¹ per cm³ that give the coefficient the carriers' own sign, and leave the Fermi level within 0.5 eV of the gap. At 300, 600 and 900 K it is still rising at one of those limits. At 300 and 600 K its coefficient is under 100 μV/K in size, so the carriers' own conduction of heat would leave a poor thermoelectric."]}, "run_times": {"this_property": ["r²SCAN+SOC single point with band energies, 3 runs (6 atoms, 64 k-points): from 6 s (bands at 40 k-points) to 7 s (bands at 67 k-points) on 16 vCPUs (AMD EPYC), summing to 19 s.", "r²SCAN+SOC single point with band energies (6 atoms, 64 k-points, bands at 20 k-points): 15 s on 4 vCPUs (AMD EPYC).", "BoltzTraP2, band interpolation and Boltzmann transport (6 atoms, 6 bands, 186 irreducible k-points): 11 s on 4 vCPUs (AMD EPYC).", "BoltzTraP2, band interpolation and search for valleys (6 atoms, 6 bands, 186 irreducible k-points): 9 s on 4 vCPUs (AMD EPYC).", "Together these used 7.4 vCPU-minutes."]}}